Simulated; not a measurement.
{"property": "how strain changes a hop's barrier", "host": "θ-Al2O3", "formula": "Al2O3", "defect": "an interstitial Mo", "symbol": "Mo_i", "method": "Plane-wave PAW DFT, in a supercell of 190 sites with one k-point away from Γ, Gaussian smearing of 0.01 eV and no symmetry, at 0 K and without vibrations, dispersion or spin–orbit coupling. The starts are the lowest form and the highest saddle of the lowest path for long-range travel that a search with elastic bands had found in r²SCAN, without strain and with an older build. r²SCAN relaxed the atoms to 0.005 eV/Å without strain, and to 0.01 at each strain of the series. The saddle, to twice those forces, came from a minimum-mode search that tested its curvature and order once but not its ends, and was mostly followed by relaxations across that mode and our own Newton steps along it. HSE06 and PBEsol each moved the atoms again, without strain. Each method has its own lattice and elastic constants, and its cutoff's middle is 570 eV in r²SCAN, 510 eV in HSE06 and 510 eV in PBEsol. Each relaxed cell was searched for lower electronic states, with an open shell's net spin held. A strained one starts from the unstrained structure and magnetic order, so another form may come lower under strain. Dipoles come from the stress less the perfect supercell's, averaged over the defect's own symmetry. Charged formation energies have Kumagai and Oba's correction, with r²SCAN's static permittivity and its slope in the strain. Their dipoles take the band edge's own slope, in place of the program's estimated offset. A barrier is a plain difference of energies.", "known_error": "This kind missed its check against measurements. The main methods missed five measured migration volumes, all small, by 93% of their mean size on average. Only one was in a host with a gap, germanium, where r²SCAN has the right sign but over twice the size. No saddle's anisotropy was checked. A migration volume can depend on the supercell's size, mostly in oxides and Ge. In r²SCAN a larger supercell changed 13 of 77 migration volumes by over 10% and 0.5 Å³, with a median of 19% among those. Ten of them were among the 32 in oxides, and two among the five in Ge.", "definitions": "Strain and stress are positive in tension. The conventional cell's a lies along x and its b in the plane of x and y, and tensors are listed as xx, yy, zz, yz, xz and xy. The elastic dipole is minus the formation energy's slope in the strain, with the atoms' chemical potentials fixed. The relaxation volume is that energy's slope in the pressure, where 1 Å³ is 6.24 meV/GPa. It's the crystal's change of volume at a fixed number of sites. An atom's listed neighbours are only its nearest, and may leave out bonds that are over about a tenth longer. A charged defect's values depend on where its electrons go, and have the Fermi level tied to the valence band's top unless they name the conduction band. Where a strain splits either edge, dipoles and slopes take its mean. The barrier is the saddle's energy over the lowest form's, which needn't lie beside it, and leaves out the defect's formation. The migration dipole is the saddle's less the mean over the lowest form's orientations, and a positive migration volume means that pressure raises the barrier. Under biaxial strain the crystal is a film on the named plane with a free face, and under uniaxial stress a bar along the named direction with free sides, both by linear elasticity.", "notes": ["Another saddle on the path lay within 0.15 eV of this one, and could become the highest under strain.", "Another form lay within 0.15 eV of the lowest, and could fall below it under strain.", "Another path's top lay within 0.15 eV of this saddle, and could come lower under strain.", "This charge needn't be the stable one at a given Fermi level.", "Without strain, one such path runs only along one line, or any equivalent one, and the search found none as low that spreads further.", "All the methods share a supercell and k-point that needn't have the host's symmetry. Where an unpaired electron has nearly equal orbitals to choose from, that can pick one or turn the dipole.", "At a biaxial strain of -2% in r²SCAN, the lowest form may have changed its form, as an atom moved 0.47 Å and its energy is 20 meV lower than the stresses account for."], "host_crystal": {"space_group": "C2/m", "a_b_c_Å": {"r²SCAN": [11.809, 2.91, 5.621], "HSE06": [11.802, 2.908, 5.615], "PBEsol": [11.814, 2.919, 5.635]}, "β_in_r²SCAN_degrees": 104.1, "volume_per_atom_Å3": {"r²SCAN": 9.37, "HSE06": 9.35, "PBEsol": 9.42}, "bulk_modulus_GPa": {"r²SCAN": 203, "HSE06": 203, "PBEsol": 190}, "elastic_constants_in_r²SCAN_GPa": {"C11": 298, "C12": 123, "C13": 147, "C15": -30, "C22": 428, "C23": 71, "C25": 16, "C33": 444, "C35": 17, "C44": 83, "C46": 23, "C55": 113, "C66": 133}, "band_gap_eV": {"r²SCAN": 5.57, "HSE06": 6.6, "PBEsol": 4.55}, "gap_under_pressure_meV_per_GPa": {"r²SCAN": 44.9, "HSE06": 45.4, "PBEsol": 44.9}}, "lowest_form": {"charge": 2, "net_spin_μB": 2, "structure_in_r²SCAN": {"point_group_within_0.04_Å": "1", "in_words": "One Mo lies between the sites, with 2 O at 1.93 to 2.01 Å, 4 O at 2.27 to 2.33 Å and 2 Al at 2.54 to 2.66 Å. One Al lies between the sites, with 4 O at 1.71 to 1.84 Å. One Al lies between the sites, with 6 O at 1.81 to 1.95 Å, 1 Al at 2.49 Å and 1 Mo at 2.54 Å. A site of Al, which in the perfect crystal has 4 neighbours at a mean 1.76 Å, is empty, with 2 O at 1.64 Å, 1 O at 2.06 Å and 1 O at 2.24 Å from its middle. A site of Al, which in the perfect crystal has 4 neighbours at a mean 1.76 Å, is empty, with 1 O at 1.37 Å, 1 O at 1.68 Å, 1 O at 1.84 Å and 1 O at 2.04 Å from its middle. The host's other largest moves are O by 0.50 Å, O by 0.45 Å and O by 0.44 Å. The largest moments, in μB, are 1.58 on Mo, 0.11 on O and 0.10 on O.", "nearest_atoms_Å": ["Mo 2.27 0.07 -0.95", "Al -2.36 -0.34 0.88", "Al -0.05 0.12 0.10", "O -0.77 -1.20 1.22", "O 0.42 -1.22 -1.23", "O 0.44 1.39 -1.25", "O -0.36 1.46 1.32", "O -2.77 0.07 2.49", "O -1.73 0.12 -0.68", "O 1.55 0.00 0.93", "O -3.90 -1.29 0.56", "O 2.97 0.09 -2.75", "O 4.14 -1.27 -0.65", "O 4.14 1.43 -0.66", "Al 4.73 0.08 -1.95"]}, "Bader_charges_and_volumes_in_r²SCAN": "Mo +1.30 e and 14.1 Å³; Al +2.58 e and 3.3 Å³; Al +2.59 e and 2.9 Å³; the perfect host's Al +2.59 e and 3.3 Å³; the perfect host's O -1.73 e and 13.4 Å³", "elastic_dipole_eV": {"r²SCAN": [22.6, -1.3, 41.3, -0.4, -10.4, -1.1], "HSE06": [21.6, -1.2, 40.6, -0.4, -9.8, -1.1], "PBEsol": [18.0, -2.9, 40.1, -0.4, -9.9, -0.3]}, "relaxation_volume_Å3": {"r²SCAN": 15.7, "HSE06": 15.2, "PBEsol": 14.0}, "relaxation_volume_with_the_Fermi_level_at_the_conduction_band_Å3": {"r²SCAN": 30.1, "HSE06": 29.8, "PBEsol": 28.3}}, "saddle": {"charge": 2, "net_spin_μB": 2, "structure_in_r²SCAN": {"point_group_within_0.04_Å": "1", "in_words": "One Mo lies between the sites, with 2 O at 2.00 Å, 4 O at 2.23 to 2.38 Å and 4 Al at 2.48 to 2.70 Å. One O has 2 Al at 1.81 to 1.85 Å, 1 Mo at 2.00 Å and 1 Al at 2.00 Å, and lies 0.56 Å from a site of O, which in the perfect crystal has 3 neighbours at a mean 1.83 Å. The host's other largest moves are Al by 0.63 Å, O by 0.43 Å and Al by 0.31 Å. The largest moments, in μB, are 1.52 on Mo, 0.11 on O and 0.10 on O.", "nearest_atoms_Å": ["O 0.84 -0.38 -0.37", "Mo -0.84 0.38 0.37", "Al 1.34 -0.23 1.36", "Al 0.76 -1.82 -1.53", "Al 0.82 1.20 -1.59", "O -2.52 1.34 0.91", "O -0.61 -0.13 2.53", "O -2.05 -1.49 0.84", "O -1.20 1.04 -1.83", "O 0.27 2.40 -0.21", "Al -2.80 1.21 -0.91", "Al -2.61 -0.23 2.22"]}, "Bader_charges_and_volumes_in_r²SCAN": "Mo +1.12 e and 13.6 Å³; O -1.62 e and 11.0 Å³", "elastic_dipole_eV": {"r²SCAN": [30.7, 18.8, 17.1, 2.6, 0.2, -8.3], "HSE06": [29.9, 18.9, 16.0, 2.3, 1.1, -8.6], "PBEsol": [27.7, 17.3, 16.3, 2.8, 1.0, -8.0]}, "relaxation_volume_Å3": {"r²SCAN": 18.5, "HSE06": 18.1, "PBEsol": 18.4}, "relaxation_volume_with_the_Fermi_level_at_the_conduction_band_Å3": {"r²SCAN": 32.8, "HSE06": 32.6, "PBEsol": 32.7}}, "hop": {"largest_moves_between_its_ends": "Al by (0.6, 0.0, -0.4) Å", "barrier_eV": {"r²SCAN": 0.84, "HSE06": 0.93, "PBEsol": 0.81}, "migration_dipole_eV": {"r²SCAN": [8.1, 20.0, -24.3, 2.6, 10.6, -8.3], "HSE06": [8.2, 20.1, -24.6, 2.3, 10.8, -8.6], "PBEsol": [9.6, 20.1, -23.9, 2.8, 10.9, -8.0]}, "migration_volume_Å3": {"r²SCAN": 2.7, "HSE06": 2.8, "PBEsol": 4.4}, "slopes_of_the_barrier": {"meV_per_%_of_biaxial_strain": {"(0 0 1)": {"r²SCAN": -424, "HSE06": -429, "PBEsol": -456}}, "meV_per_%_of_strain_under_uniaxial_stress": {"[1 0 0]": {"r²SCAN": -142, "HSE06": -145, "PBEsol": -168}}}, "classical_rates_with_an_assumed_prefactor_of_1e13_per_s": {"at_400_°C": {"log10_of_hops_per_s": {"r²SCAN": 6.7, "HSE06": 6.0, "PBEsol": 6.9}, "factor_at_1_GPa_of_pressure": {"r²SCAN": 0.74, "HSE06": 0.74, "PBEsol": 0.63}, "range_of_the_methods_in_decades": 0.9}}}, "agreement_of_the_methods": "Each of the defect's volumes and slopes has 3 methods. Of the 7 that aren't close to zero, they agree on every sign, and their range is a median 7% of the largest size.", "series_in_r²SCAN": {"hydrostatic_pressure": {"volume_change_%": [-1.5, 0.0, 1.5], "pressure_GPa": [3.14, 0.0, -2.97], "lowest_form": {"mean_distance_from_Mo_to_its_2_nearest_O_Å": [1.961, 1.969, 1.977]}, "saddle": {"mean_distance_from_Mo_to_its_3_nearest_O_Å": [2.068, 2.075, 2.082]}, "barrier_eV": [0.902, 0.845, 0.796]}, "biaxial_strain_on_(0 0 1)": {"strain_%": [-2.0, -1.0, 0.0, 1.0, 2.0], "stress_GPa": [-8.51, -4.3, 0.0, 4.27, 8.45], "volume_change_per_unit_strain": 1.5, "lowest_form": {"mean_distance_from_Mo_to_its_2_nearest_O_Å": [1.965, 1.967, 1.969, 1.971, 1.973]}, "saddle": {"mean_distance_from_Mo_to_its_3_nearest_O_Å": [2.064, 2.07, 2.075, 2.08, 2.086]}, "barrier_eV": [1.9, 1.317, 0.845, 0.464, 0.139]}, "uniaxial_stress_along_[1 0 0]": {"strain_%": [-1.0, 0.0, 1.0], "stress_GPa": [-2.09, 0.0, 2.14], "volume_change_per_unit_strain": 0.45, "lowest_form": {"mean_distance_from_Mo_to_its_2_nearest_O_Å": [1.97, 1.969, 1.968]}, "saddle": {"mean_distance_from_Mo_to_its_3_nearest_O_Å": [2.074, 2.075, 2.076]}, "barrier_eV": [0.999, 0.845, 0.712]}}, "run_times": ["r²SCAN relaxation and search for lower states of the perfect supercell, in the DFT code (190 atoms): 121 s on 8 vCPUs (AMD EPYC).", "r²SCAN relaxation and search for lower states, in the DFT code, 2 runs (191 atoms): 332 to 358 s each on 8 vCPUs (AMD EPYC 9755).", "r²SCAN relaxations and searches for lower states under strain of the perfect supercell, in the DFT code, 3 runs (190 atoms): 175 to 450 s each on 8 vCPUs (AMD EPYC).", "r²SCAN relaxations and searches for lower states under strain, in the DFT code (191 atoms): 2,493 s on 8 vCPUs (AMD EPYC 9755).", "r²SCAN saddle search and search for lower states, in the DFT code (191 atoms): 1,762 s on 8 vCPUs (AMD EPYC 9755).", "r²SCAN saddle searches and searches for lower states under strain, in the DFT code (191 atoms): 2,272 s on 8 vCPUs (AMD EPYC 9755).", "HSE06 relaxation and search for lower states of the perfect supercell, in the DFT code (190 atoms): 25 s on one H200.", "HSE06 relaxation and search for lower states, in the DFT code (191 atoms): 31 s on one H100.", "HSE06 saddle search and search for lower states, in the DFT code (191 atoms): 36 s on one H100.", "PBEsol relaxation and search for lower states of the perfect supercell, in the DFT code (190 atoms): 55 s on 8 vCPUs (AMD EPYC).", "PBEsol relaxation and search for lower states, in the DFT code (191 atoms): 175 s on 8 vCPUs (AMD EPYC 9755).", "PBEsol saddle search and search for lower states, in the DFT code (191 atoms): 229 s on 8 vCPUs (AMD EPYC 9755)."]}